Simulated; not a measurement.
{"series": "Loss of NHMe from Zn(NHMe)Z as a radical, in the gas", "what_changes": "the ligand Z, which stays", "about": "These values are gathered from the members' own records, and the series may have further members that aren't given here. A pair of members is compared in the methods that have both. The methods disagree on it if two put it in opposite orders, each by more than any stated margin, and it's otherwise too close to tell if one is within that margin. Signs are counted likewise. A percentage is null where the mean size is within the margin. Agreement between methods doesn't show that they're right.", "quantities": [{"quantity": "the reaction's enthalpy at 298 K, in kJ/mol", "methods_and_checks": ["Single points, in Gaussian bases, on PBE0-D3(BJ) structures, with shared vibrational and spin–orbit terms. CCSD(T) is in a triple-zeta basis, with MP2's correction to quadruple zeta. A member may never have been made. The check that follows covers only the members that are marked as within it. On 36 measured main-group bond enthalpies (nearly all to H, halogens or alkyls, and none of them to Ga or In), ωB97M-V is off by a mean of 10 kJ/mol (3.1%), and passes the marks that were set beforehand."], "members": [{"member": "ZnMe(NHMe) (Z = Me)", "ωB97M-V": 315.6, "PBE0-D3(BJ)": 300.2, "r²SCAN-D4": 295.4, "ωB97M(2)": 325.2, "CCSD(T)": 332.0}, {"member": "ZnCl(NHMe) (Z = Cl)", "ωB97M-V": 303.6, "PBE0-D3(BJ)": 288.6, "r²SCAN-D4": 283.8, "ωB97M(2)": 311.6, "CCSD(T)": 320.7}, {"member": "Zn(NHMe)2 (Z = NHMe, methylamido)", "ωB97M-V": 317.4, "PBE0-D3(BJ)": 300.5, "r²SCAN-D4": 292.5, "ωB97M(2)": 325.3, "CCSD(T)": 333.2}], "agreement": {"margin": 4.0, "all methods": {"on_each_member's_sign": {"agree": 3, "disagree": 0}, "on_each_pair's_order": {"agree": 2, "disagree": 0, "too_close_to_tell": 1}}, "PBE0-D3(BJ) against ωB97M-V": {"on_each_member's_sign": {"agree": 3, "disagree": 0}, "on_each_pair's_order": {"agree": 2, "disagree": 0, "too_close_to_tell": 1}, "mean_difference": -15.8, "mean_absolute_difference_as_percent_of_the_mean_size": 5.1, "mean_absolute_difference_in_changes_between_members_as_percent_of_their_mean_size": 13.8}, "r²SCAN-D4 against ωB97M-V": {"on_each_member's_sign": {"agree": 3, "disagree": 0}, "on_each_pair's_order": {"agree": 2, "disagree": 0, "too_close_to_tell": 1}, "mean_difference": -21.6, "mean_absolute_difference_as_percent_of_the_mean_size": 6.9, "mean_absolute_difference_in_changes_between_members_as_percent_of_their_mean_size": 37.0}, "ωB97M(2) against ωB97M-V": {"on_each_member's_sign": {"agree": 3, "disagree": 0}, "on_each_pair's_order": {"agree": 2, "disagree": 0, "too_close_to_tell": 1}, "mean_difference": 8.5, "mean_absolute_difference_as_percent_of_the_mean_size": 2.7, "mean_absolute_difference_in_changes_between_members_as_percent_of_their_mean_size": 12.3}, "CCSD(T) against ωB97M-V": {"on_each_member's_sign": {"agree": 3, "disagree": 0}, "on_each_pair's_order": {"agree": 2, "disagree": 0, "too_close_to_tell": 1}, "mean_difference": 16.4, "mean_absolute_difference_as_percent_of_the_mean_size": 5.3, "mean_absolute_difference_in_changes_between_members_as_percent_of_their_mean_size": 9.4}}}, {"quantity": "the length of the bond that breaks, in Å", "methods_and_checks": ["Relaxed in PBE0-D3(BJ), in the DFT code. On 33 measured gas-phase bond lengths, PBE0-D3(BJ) is off by a mean of 0.009 Å (0.5%), and passes the marks that were set beforehand."], "members": [{"member": "ZnMe(NHMe) (Z = Me)", "PBE0-D3(BJ)": 1.801}, {"member": "ZnCl(NHMe) (Z = Cl)", "PBE0-D3(BJ)": 1.794}, {"member": "Zn(NHMe)2 (Z = NHMe, methylamido)", "PBE0-D3(BJ)": 1.788}]}]}